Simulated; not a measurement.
{"formula": "Sr2Ag4AuGa3", "space_group": "P-4m2", "property": "Mössbauer parameters", "of": {"nucleus": "197Au"}, "method": {"name": "r²SCAN", "program": "dft", "known_error": "Those of linear gold(I) were 11 to 38% too small, and those of square-planar gold(III) up to 1.9 mm/s off, most of all where the measured one is near zero."}, "notes": ["Spin–orbit coupling is left out, which can move the gradients at and beside Au. In our tests it moved some heavy elements' by next to nothing, and Bi's in Bi₂Se₃ by over half.", "The line was fitted to shifts from −1.47 to +2.45 mm/s, so one outside that range may be further off."], "values": {"sites": {"Au": {"isomer_shift_mm_per_s": null, "quadrupole_splitting_mm_per_s": 0.71, "Vzz_1e21_V_per_m2": 6.68, "asymmetry": 0, "Vzz_axis": "along c"}}}, "structure": {"cell": {"a": 4.517, "c": 10.88}, "sites": [["Sr", "2g", 0, 0.5, 0.2544], ["Ag", "1a", 0, 0, 0], ["Ag", "1b", 0.5, 0.5, 0], ["Ag", "2g", 0, 0.5, 0.6422], ["Au", "1c", 0.5, 0.5, 0.5], ["Ga", "1d", 0, 0, 0.5], ["Ga", "2g", 0, 0.5, 0.8781]], "relaxed_in": "r²SCAN", "starting_structure": "a calculated one from the Alexandria database"}, "ground_state": {"method": "r²SCAN", "program": "dft", "energy_above_hull_meV_per_atom": 90, "magnetic_order": "none"}, "notes_on_the_results": {"notes": ["The parameters are for atoms at rest. Velocities are for the γ ray of 77.3 keV. The splitting has the sign of eQVzz, for the ground level's tabulated quadrupole moment Q of +547 mb (Stone, IAEA, INDC(NDS)-0833, 2021).", "At Au the isomer shift comes out as +3.53 mm/s.", "By Löwdin's projections in the DFT code, Au's d orbitals hold 9.73 electrons, and dxy + dx²−y² − (dxz + dyz)/2 − dz² is −0.01, with z along the axis of Vzz. These counts move charge from anions to cations, so they compare only between sites with like neighbours, and to about 0.03 electron. A positive imbalance makes Vzz more positive, but uneven p orbitals, which aren't counted, often outweigh it.", "The isomer shift is against a source in Pt, from the density at the nucleus by a straight line that is fitted to the measured shifts of 12 sites. It misses those by nearly a fifth of their range, so the shift isn't given as a value."]}, "run_times": {"this_property": ["r²SCAN single point with electric field gradients (10 atoms, 1,690 k-points): 2.8 min on 4 vCPUs (Intel Xeon).", "r²SCAN single point with electric field gradients on a coarser k-mesh as a check (10 atoms, 784 k-points): 83 s on 4 vCPUs (Intel Xeon).", "r²SCAN single point (10 atoms, 384 k-points): 92 s on 4 vCPUs (Intel Xeon).", "Together these used 23 vCPU-minutes."]}}